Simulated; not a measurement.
{"formula": "Ni4RhPt", "space_group": "P4/mmm", "property": "orbital make-up of the electronic states", "method": {"name": "r²SCAN, with Löwdin's projections of the states", "program": "our DFT code", "known_error": "In our tests on 61 crystals, our DFT code and VASP agreed within 0.05 eV on a centre and 1 point on a share nine times in ten, but another choice of orbitals often changes a share by 10 to 60% of itself, and typically moves a centre by 0.1 eV, or by 0.3 for an early metal's d and 0.7 for a metal's p."}, "notes": ["Our DFT code projects the states on free atoms' orbitals, made orthogonal by Löwdin's method, and our own script averages over energy, so counts and shares are approximate.", "A shell's centre is the mean energy of the middle 80% of its filled states, over all its element's atoms, and its marks are the means around their 10% and 90% points. Its count includes its share of the bonds, so a formally empty shell has one too.", "Energies are from the Fermi level, and states are counted down to −12 eV. A shell may have gaps between its marks, so its centre is a mean and needn't be a level. Weight in a distant band can pull a mark far out, and the centre too.", "Densities of states are of both spins, and are converged to about 5%, except beside narrow peaks and in dips. Those at the Fermi level are averaged over about 0.1 eV, so beside a steep edge they take in its tail.", "The rest of the states lies in shells that aren't named, such as most elements' outer s, or in no orbital, as between the atoms. Most metals' empty p shells aren't projected on, so their neighbours' counts and shares take in part of that weight.", "These states are calculated without spin–orbit coupling, which would split Pt 5d.", "The remaining notes are on the crystal's structure and ground state.", "The magnetic orders were compared without spin–orbit coupling, which is strong on Rh, and can change which is lowest.", "r²SCAN can give a metal moments that are too large, or that the real one lacks, and can choose the wrong order."], "values": {"filled_shells": {"Ni 3d": {"electrons_per_atom": 8.8, "centre_eV": -2.26, "lower_mark_eV": -4.3, "upper_mark_eV": -0.7}, "Rh 4d": {"electrons_per_atom": 8.3, "centre_eV": -3.03, "lower_mark_eV": -5.3, "upper_mark_eV": -0.7}, "Pt 5d": {"electrons_per_atom": 9.0, "centre_eV": -3.91, "lower_mark_eV": -6.4, "upper_mark_eV": -1.0}}, "states_at_the_fermi_level_per_eV_per_atom": 1.18, "mean_states_per_eV_per_atom_in_ranges_from_the_fermi_level": {"−1.5 to 0 eV": 1.7, "−0.3 to 0 eV": 1.05, "0 to 0.3 eV": 1.31, "0 to 1.5 eV": 0.72}, "shares_at_the_fermi_level_percent": {"Ni 3d": 71, "Rh 4d": 12, "Pt 5d": 10, "the rest": 7}, "states_at_the_fermi_level_per_eV_per_atom_of_its_element": {"Ni 3d": 1.25, "Rh 4d": 0.82, "Pt 5d": 0.74}}, "structure": {"cell": {"a": 2.622, "c": 10.556}, "sites": [["Ni", "2g", 0, 0, 0.3245], ["Ni", "2h", 0.5, 0.5, 0.17], ["Rh", "1a", 0, 0, 0], ["Pt", "1d", 0.5, 0.5, 0.5]], "relaxed_in": "r²SCAN", "starting_structure": "a calculated one from the Alexandria database"}, "ground_state": {"method": "r²SCAN", "program": "our DFT code", "energy_above_hull_meV_per_atom": 54, "magnetic_order": "ferromagnetic"}, "notes_on_the_results": {"notes": ["Within 1.5 eV of the Fermi level the density of states, per eV and atom and averaged over about 0.1 eV, is highest (2.46) at −1.30 eV. Within 1.5 eV of the Fermi level it is lowest (0.27) at the upper end of that range."]}, "run_times": {"this_property": ["Our DFT code, r²SCAN single point with density of states (6 atoms, 676 k-points, 4,375-point k-mesh for the density of states, spin-polarised): 22 s on 16 vCPUs (Intel Xeon)."]}}